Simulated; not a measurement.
{"formula": "Rb3VO3Se", "space_group": "R3c", "property": "spin–orbit splittings at the band edges", "method": {"name": "r²SCAN with spin–orbit coupling", "program": "dft", "known_error": "In our tests on 11 semiconductors with no atom heavier than tellurium, r²SCAN's split-off energies were typically 5% under the measured ones (in Carrier and Wei, arXiv:cond-mat/0403409), while its gaps are usually too narrow, and its spin splittings have had only one test against measurement (Sakano et al., arXiv:1205.3005)."}, "notes": ["The bands, and so the gap, were made self-consistent with spin–orbit coupling, with no atom moved.", "The remaining notes are on the crystal's structure and ground state.", "In a chromate or an alkali metal's vanadate, the gap in r²SCAN+rVV10 can be too wide, as four were by 15 to 23% in our tests."], "structure": {"cell": {"a": 9.909, "c": 13.851}, "sites": [["Rb", "18b", 0.0031, 0.3141, 0], ["V", "6a", 0, 0, 0.2872], ["O", "18b", 0.0079, 0.1661, 0.8243], ["Se", "6a", 0, 0, 0.1145]], "relaxed_in": "r²SCAN+rVV10", "starting_structure": "a calculated one, made by putting other elements into a structure from the Materials Project or the Crystallography Open Database and relaxing it with the learned potential PET-OMat"}, "values": {"r²SCAN_gap_without_the_coupling_eV": 3.33, "r²SCAN_gap_with_the_coupling_eV": 3.25, "valence_top_at": "Γ", "conduction_bottom_at": "Γ", "valence_spin_splitting_meV": 0, "valence_spin_splitting_coefficient_α_eV_Å": "under 0.05", "conduction_spin_splitting_meV": 0, "conduction_spin_splitting_coefficient_α_eV_Å": "under 0.05"}, "ground_state": {"method": "r²SCAN+rVV10", "program": "dft", "energy_above_hull_meV_per_atom": 15, "magnetic_order": "none"}, "notes_on_the_results": {"notes": ["Without the coupling, neither edge is a threefold level that lies clear of the other bands, so no split-off energy is given.", "Spins at the valence edge: the band's two branches lie within 1 meV of each other. Near Γ they have no splitting that is linear in k, or one with a coefficient under 0.05 eV Å. The fit gives about 0.006, which is too small to be resolved here.", "Spins at the conduction edge: the band's two branches lie within 1 meV of each other. Near Γ they have no splitting that is linear in k, or one with a coefficient under 0.05 eV Å. The fit gives about 0.010, which is too small to be resolved here.", "The remaining notes are on the crystal's structure and ground state.", "The crystal lies 15 meV per atom above another structure of this formula, one built by analogy with a form of K₃VO₃Se, in space group P2_1/m."]}, "run_times": {"this_property": ["r²SCAN single point, 2 runs (16 atoms): 22 s (3×3×3 k-mesh) and 31 s (108 k-points) on 4 vCPUs (Intel Xeon).", "r²SCAN single point with band energies (16 atoms, 3×3×3 k-mesh, bands at 42 k-points): 18 s on 16 vCPUs (Intel Xeon).", "r²SCAN single point with band energies (16 atoms, 3×3×3 k-mesh, bands at 19 k-points): 27 s on 4 vCPUs (Intel Xeon).", "r²SCAN+SOC single point with band energies (16 atoms, 3×3×3 k-mesh, with a search for the band edges over many further k-points): 71 s on 16 vCPUs (Intel Xeon).", "Together these used 29 vCPU-minutes."]}}